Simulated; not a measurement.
{"formula": "V4SiSe4S4", "space_group": "F-43m", "property": "surface energy and band edges", "of": {"face": "(1 0 0)", "termination": "2 Se, with 2 S at 0.09 Å beneath it as cut"}, "method": {"name": "r²SCAN on a slab, with HSE06 for the band edges that are marked so", "program": "dft", "known_error": "Magnets with a gap are untested, and on ten faces of other crystals ionisation energies were on average 0.8 eV too low in r²SCAN and 0.4 eV off in HSE06, and up to 1.7 and 1.1 too low."}, "notes": ["Those differ slightly, which adds to the error of any difference between the runs, and can by itself fail a check.", "The slab was started in the crystal's magnetic order, and no other was tried at the face.", "The moments are sizes, for each element's outermost atoms, however deep those lie. Each is within a sphere whose radius is about 0.4 of its atom's shortest bond, so a change in that bond at the face changes the value by that alone.", "The cut breaks 8.0 V–Se (2.71 Å) bonds per nm², for the two new faces together.", "The slab's atoms weren't shaken in DFT, so any distortion that orders the orbitals at the face may have been missed. In our tests with a U on six faces whose ions have a choice of orbitals, shaking lowered two surface energies, by 12 and 23%.", "The slab is bare and stoichiometric. A learned potential (PET-OMat) chose its cut and starting positions, from which r²SCAN relaxed it, with its middle held. A reconstruction may have been missed.", "The remaining notes are on the crystal's structure and ground state.", "r²SCAN can choose the wrong magnetic order, or give one to a crystal that really has none."], "caution": "Some of these results are doubtful; see the notes after them.", "values": {"surface_energy_J_per_m2": 0.33, "ionisation_energy_eV": 5.31, "electron_affinity_eV": 5.03, "ionisation_energy_hse06_eV": 5.92, "electron_affinity_hse06_eV": 4.5, "gap_at_face_eV": 0.28, "tensile_surface_stress_averaged_over_directions_N_per_m": 1.1, "outer_atoms_move_out_from_slab_middle_A": {"Se": 0.05}, "moment_within_spheres_of_topmost_atoms_μB": {"V": 1.31}, "their_moment_within_spheres_in_the_crystal_μB": {"V": 1.35}}, "structure": {"cell": {"a": 10.074}, "sites": [["V", "16e", 0.3971, 0.3971, 0.3971], ["Si", "4a", 0, 0, 0], ["Se", "16e", 0.1323, 0.1323, 0.1323], ["S", "16e", 0.6234, 0.6234, 0.6234]], "relaxed_in": "r²SCAN", "starting_structure": "a calculated one, made by putting other elements into a structure from the Materials Project or the Crystallography Open Database and relaxing it with the learned potential PET-OMat", "slab": {"atoms": 78, "thickness_A": 30.5, "surface_cell": {"a": 7.09, "b": 7.09, "gamma": 90.0}}}, "ground_state": {"method": "r²SCAN", "program": "dft", "energy_above_hull_meV_per_atom": 25, "magnetic_order": "antiferromagnetic", "kind_of_order_is_decided_in_this_method": false}, "notes_on_the_results": {"notes": ["In HSE06 the crystal and the slab may have their open shells in different states, so its band edges are less sure.", "The remaining notes are on the crystal's structure and ground state.", "The magnetic order is undecided, since the states that were compared may fill their orbitals differently.", "In its magnetic order, a distortion strains the crystal by up to 0.9% and shifts atoms by up to 0.02 Å, which is averaged out in the structure that is given.", "Calculated moments can open a gap as narrow as this crystal's in one that is really a metal, as r²SCAN's do in TaSe₂, though a real gap may also be wider."]}, "run_times": {"this_property": ["The learned potential PET-OMat, first guess at the structure, which DFT may not use (26 atoms): 10 s on 4 vCPUs (Intel Xeon).", "The learned potential PET-OMat, screening and relaxations of candidate slabs, 4 runs: from 68 s (at most 96 atoms, 1 face) to 3.2 min (at most 180 atoms, 2 faces) on 16 vCPUs (AMD EPYC), summing to 8.8 min.", "r²SCAN relaxation in a fixed cell, 5 runs (spin-polarised, cell with vacuum): from 60 s (52 atoms, 16 k-points, 6 steps) to 11 min (130 atoms, 9 k-points, 6 steps) on 16 vCPUs (AMD EPYC), summing to 22 min.", "r²SCAN single point, 12 runs (spin-polarised): from 16 s (26 atoms, 4×4×4 k-mesh) to 5.2 min (130 atoms, 9 k-points, cell with vacuum) on 16 vCPUs (AMD EPYC), summing to 16 min.", "r²SCAN single point with band energies, 3 runs (spin-polarised, cell with vacuum): from 1.9 min (78 atoms, 16 k-points, bands at 10 k-points) to 11 min (130 atoms, 9 k-points, bands at 10 k-points) on 16 vCPUs (AMD EPYC), summing to 17 min.", "r²SCAN single point with band energies, 2 runs (26 atoms, bands at 1 k-point, spin-polarised): 25 s (18 k-points) and 30 s (32 k-points) on 4 vCPUs (AMD EPYC).", "HSE06 single point with band energies (26 atoms, 18 k-points, bands at 3 k-points, spin-polarised): 52 s on 16 vCPUs (AMD EPYC).", "HSE06 single point with band energies (26 atoms, 18 k-points, bands at 3 k-points, spin-polarised): 90 s on 32 vCPUs (AMD EPYC).", "PBEsol+U single point, 3 runs (26 atoms, 4 k-points, spin-polarised): 13 to 72 s each on 4 vCPUs, summing to 1.9 min.", "PBEsol+U search for the lowest filling of the orbitals (26 atoms, 4 k-points, spin-polarised, light settings): 5.5 min on 4 vCPUs (Intel Xeon 6975P-C).", "PBEsol+U single point (26 atoms, 4 k-points, spin-polarised): 19 s on 4 vCPUs (Intel Xeon 6975P-C).", "HSE06 single point, 2 runs (52 atoms, spin-polarised, cell with vacuum): 16 min (9 k-points) and 17 min (6 k-points) on 16 vCPUs (AMD EPYC).", "HSE06 single point (78 atoms, 4 k-points, spin-polarised, cell with vacuum): 9.9 min on 32 vCPUs (Intel Xeon).", "r²SCAN relaxation in a fixed cell (52 atoms, 12 k-points, spin-polarised, cell with vacuum, 6 steps): 21 min on 16 vCPUs (AMD EPYC).", "Together these used 38 vCPU-hours.", "These runs were for 3 cuts of its faces together."]}}